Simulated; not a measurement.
{"formula": "Y2Te5", "space_group": "Cmcm", "property": "electric field gradients and quadrupole couplings", "method": {"name": "r²SCAN+rVV10", "program": "dft", "known_error": "In our tests on 74 crystals, 83 quadrupole couplings of various elements lay typically 10% from the measured ones, and within 25% four times in five, though small ones can be far off."}, "notes": ["The gradients are for atoms at rest. Vzz is the tensor's principal value of largest size. A site's number counts its element's sites in the structure's order.", "Spin–orbit coupling is left out, which can move the gradients at and beside Te. In our tests it moved some heavy elements' by next to nothing, and Bi's in Bi₂Se₃ by over half."], "caution": "Some of these results are doubtful; see the notes after them.", "structure": {"cell": {"a": 4.364, "b": 43.56, "c": 4.352}, "sites": [["Y", "4c", 0, 0.099, 0.25], ["Y", "4c", 0, 0.3072, 0.25], ["Te", "4c", 0, 0.1732, 0.25], ["Te", "4c", 0, 0.379, 0.25], ["Te", "4c", 0, 0.5429, 0.25], ["Te", "4c", 0, 0.7502, 0.25], ["Te", "4c", 0, 0.9572, 0.25]], "relaxed_in": "r²SCAN+rVV10", "starting_structure": "a calculated one, made by putting other elements into a structure from the Materials Project or the Crystallography Open Database and relaxing it with the learned potential PET-OMat"}, "values": {"sites": {"Y1": {"Vzz_1e21_V_per_m2": -1.04, "asymmetry": 0.02}, "Y2": {"Vzz_1e21_V_per_m2": -1.64, "asymmetry": 0.05}, "Te1": {"Vzz_1e21_V_per_m2": -9.77, "asymmetry": 0.03, "Vzz_axis": "along b (towards a neighbouring Y)"}, "Te2": {"Vzz_1e21_V_per_m2": -5.47, "asymmetry": 0.06, "Vzz_axis": "along b (towards a neighbouring Y)"}, "Te3": {"Vzz_1e21_V_per_m2": -56.3, "asymmetry": 0.08, "Vzz_axis": "along b"}, "Te4": {"Vzz_1e21_V_per_m2": -33.2, "asymmetry": 0.0, "Vzz_axis": "along b"}, "Te5": {"Vzz_1e21_V_per_m2": -55.9, "asymmetry": 0.11, "Vzz_axis": "along b"}}}, "ground_state": {"method": "r²SCAN+rVV10", "program": "dft", "energy_above_hull_meV_per_atom": 12, "magnetic_order": "none"}, "notes_on_the_results": {"notes": ["At Te2, a coarser mesh of k-points changes the gradient by 10%.", "By Löwdin's projections, Te3's p orbital along the axis of Vzz holds 1.68 electrons, and the two across it 1.23 each on average; Te4's p orbital along the axis of Vzz holds 1.59 electrons, and the two across it 1.31 each on average; Te5's p orbital along the axis of Vzz holds 1.68 electrons, and the two across it 1.23 each on average. These counts move charge from anions to cations, so they compare only between sites with like neighbours, and to about 0.03 electron. In our tests such counts followed large changes of a gradient, but not always those of about 10%.", "At Y1 and Y2, a coarser mesh of k-points may change the gradient by up to a quarter, or by 0.04 × 10²¹ V/m² where it is small."]}, "run_times": {"this_property": ["r²SCAN+rVV10 single point with electric field gradients, 2 runs (14 atoms): 20 s (240 k-points) and 24 s (484 k-points) on 16 vCPUs (AMD EPYC).", "r²SCAN+rVV10 single point (14 atoms, 240 k-points): 38 s on 16 vCPUs (AMD EPYC).", "Together these used 22 vCPU-minutes."]}}